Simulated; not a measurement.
{"formula": "C13H18BrClO3", "space_group": "P2_1", "property": "electric field gradients and quadrupole couplings", "method": {"name": "r²SCAN+rVV10", "program": "dft", "known_error": "In our tests on 74 crystals, 83 quadrupole couplings of various elements lay typically 10% from the measured ones, and within 25% four times in five, though small ones can be far off."}, "notes": ["The gradients are for atoms at rest. Vzz is the tensor's principal value of largest size. A coupling is the size of eQVzz/h, for the isotope's tabulated quadrupole moment Q (Stone, IAEA, INDC(NDS)-0833, 2021). A site's number counts its element's sites in the structure's order.", "Our tests had no ²H. Where water or a CH₃, NH₃ or NH₄ group turns, a measured coupling is an average, and can be far smaller.", "The remaining notes are on the crystal's structure and ground state.", "In a crystal of molecules, the gap in r²SCAN+rVV10 was typically 35 to 45% narrower than by G₀W₀ in our tests."], "caution": "Some of these results are doubtful; see the notes after them.", "values": {"sites": {"C1": {"Vzz_1e21_V_per_m2": -3.73, "asymmetry": 0.85}, "C2": {"Vzz_1e21_V_per_m2": 2.18, "asymmetry": 0.73}, "C3": {"Vzz_1e21_V_per_m2": 3.73, "asymmetry": 0.45}, "C4": {"Vzz_1e21_V_per_m2": 1.07, "asymmetry": 0.37}, "C5": {"Vzz_1e21_V_per_m2": -3.62, "asymmetry": 0.79}, "C6": {"Vzz_1e21_V_per_m2": 1.21, "asymmetry": 0.95}, "C7": {"Vzz_1e21_V_per_m2": 4.5, "asymmetry": 0.12}, "C8": {"Vzz_1e21_V_per_m2": 0.76, "asymmetry": 0.55}, "C9": {"Vzz_1e21_V_per_m2": 4.62, "asymmetry": 0.22}, "C10": {"Vzz_1e21_V_per_m2": 1.09, "asymmetry": 0.6}, "C11": {"Vzz_1e21_V_per_m2": 1.22, "asymmetry": 0.07}, "C12": {"Vzz_1e21_V_per_m2": 1.05, "asymmetry": 0.86}, "C13": {"Vzz_1e21_V_per_m2": 4.71, "asymmetry": 0.17}, "H1": {"Vzz_1e21_V_per_m2": 2.85, "asymmetry": 0.03, "isotope": "2H", "quadrupole_coupling_size_MHz": 0.197, "highest_NQR_line_MHz": 0.149}, "H2": {"Vzz_1e21_V_per_m2": 2.87, "asymmetry": 0.06, "isotope": "2H", "quadrupole_coupling_size_MHz": 0.198, "highest_NQR_line_MHz": 0.152}, "H3": {"Vzz_1e21_V_per_m2": 2.73, "asymmetry": 0.03, "isotope": "2H", "quadrupole_coupling_size_MHz": 0.188, "highest_NQR_line_MHz": 0.143}, "H4": {"Vzz_1e21_V_per_m2": 2.8, "asymmetry": 0.02, "isotope": "2H", "quadrupole_coupling_size_MHz": 0.193, "highest_NQR_line_MHz": 0.146}, "H5": {"Vzz_1e21_V_per_m2": 2.69, "asymmetry": 0.08, "isotope": "2H", "quadrupole_coupling_size_MHz": 0.186, "highest_NQR_line_MHz": 0.143}, "H6": {"Vzz_1e21_V_per_m2": 2.72, "asymmetry": 0.02, "isotope": "2H", "quadrupole_coupling_size_MHz": 0.188, "highest_NQR_line_MHz": 0.142}, "H7": {"Vzz_1e21_V_per_m2": 2.82, "asymmetry": 0.04, "isotope": "2H", "quadrupole_coupling_size_MHz": 0.195, "highest_NQR_line_MHz": 0.148}, "H8": {"Vzz_1e21_V_per_m2": 2.64, "asymmetry": 0.03, "isotope": "2H", "quadrupole_coupling_size_MHz": 0.182, "highest_NQR_line_MHz": 0.138}, "H9": {"Vzz_1e21_V_per_m2": 2.76, "asymmetry": 0.04, "isotope": "2H", "quadrupole_coupling_size_MHz": 0.191, "highest_NQR_line_MHz": 0.145}, "H10": {"Vzz_1e21_V_per_m2": 2.74, "asymmetry": 0.02, "isotope": "2H", "quadrupole_coupling_size_MHz": 0.189, "highest_NQR_line_MHz": 0.143}, "H11": {"Vzz_1e21_V_per_m2": 2.69, "asymmetry": 0.08, "isotope": "2H", "quadrupole_coupling_size_MHz": 0.186, "highest_NQR_line_MHz": 0.143}, "H12": {"Vzz_1e21_V_per_m2": 2.68, "asymmetry": 0.04, "isotope": "2H", "quadrupole_coupling_size_MHz": 0.186, "highest_NQR_line_MHz": 0.141}, "H13": {"Vzz_1e21_V_per_m2": 2.79, "asymmetry": 0.03, "isotope": "2H", "quadrupole_coupling_size_MHz": 0.193, "highest_NQR_line_MHz": 0.146}, "H14": {"Vzz_1e21_V_per_m2": 2.7, "asymmetry": 0.09, "isotope": "2H", "quadrupole_coupling_size_MHz": 0.186, "highest_NQR_line_MHz": 0.144}, "H15": {"Vzz_1e21_V_per_m2": 2.61, "asymmetry": 0.03, "isotope": "2H", "quadrupole_coupling_size_MHz": 0.18, "highest_NQR_line_MHz": 0.137}, "H16": {"Vzz_1e21_V_per_m2": 2.72, "asymmetry": 0.03, "isotope": "2H", "quadrupole_coupling_size_MHz": 0.188, "highest_NQR_line_MHz": 0.142}, "H17": {"Vzz_1e21_V_per_m2": 2.85, "asymmetry": 0.03, "isotope": "2H", "quadrupole_coupling_size_MHz": 0.197, "highest_NQR_line_MHz": 0.149}, "H18": {"Vzz_1e21_V_per_m2": 2.71, "asymmetry": 0.02, "isotope": "2H", "quadrupole_coupling_size_MHz": 0.188, "highest_NQR_line_MHz": 0.141}, "O1": {"Vzz_1e21_V_per_m2": 18.3, "asymmetry": 0.96, "isotope": "17O", "quadrupole_coupling_size_MHz": 11.3, "highest_NQR_line_MHz": 3.02}, "O2": {"Vzz_1e21_V_per_m2": 14.0, "asymmetry": 0.63, "isotope": "17O", "quadrupole_coupling_size_MHz": 8.69, "highest_NQR_line_MHz": 2.45}, "O3": {"Vzz_1e21_V_per_m2": -14.5, "asymmetry": 0.05, "isotope": "17O", "quadrupole_coupling_size_MHz": 8.98, "highest_NQR_line_MHz": 2.69}, "Br": {"Vzz_1e21_V_per_m2": 69.7, "asymmetry": 0.02, "isotope": "79Br", "quadrupole_coupling_size_MHz": 520, "highest_NQR_line_MHz": 260}, "Cl": {"Vzz_1e21_V_per_m2": 32.9, "asymmetry": 0.01, "Vzz_axis": "towards a neighbouring C", "isotope": "35Cl", "quadrupole_coupling_size_MHz": 65.1, "highest_NQR_line_MHz": 32.5}}}, "structure": {"cell": {"a": 5.907, "b": 12.077, "c": 9.371, "beta": 90.68}, "sites": [["C", "2a", 0.0098, 0.0079, 0.0095], ["C", "2a", 0.0435, 0.3992, 0.1921], ["C", "2a", 0.1205, 0.491, 0.1294], ["C", "2a", 0.1386, 0.5, 0.8601], ["C", "2a", 0.1405, 0.8522, 0.8947], ["C", "2a", 0.2102, 0.6809, 0.2222], ["C", "2a", 0.2546, 0.1355, 0.1276], ["C", "2a", 0.3041, 0.5674, 0.1771], ["C", "2a", 0.3732, 0.0972, 0.6502], ["C", "2a", 0.4015, 0.7568, 0.2711], ["C", "2a", 0.3933, 0.7044, 0.5338], ["C", "2a", 0.4429, 0.5174, 0.3007], ["C", "2a", 0.4681, 0.2081, 0.6012], ["H", "2a", 0.0353, 0.4871, 0.7645], ["H", "2a", 0.0995, 0.3617, 0.291], ["H", "2a", 0.0903, 0.669, 0.3085], ["H", "2a", 0.119, 0.7195, 0.1339], ["H", "2a", 0.137, 0.1631, 0.2094], ["H", "2a", 0.235, 0.5764, 0.8487], ["H", "2a", 0.2537, 0.4298, 0.8709], ["H", "2a", 0.2515, 0.1109, 0.735], ["H", "2a", 0.2511, 0.6473, 0.5219], ["H", "2a", 0.3353, 0.8378, 0.3014], ["H", "2a", 0.3545, 0.066, 0.1687], ["H", "2a", 0.3316, 0.4982, 0.3896], ["H", "2a", 0.3252, 0.7863, 0.5562], ["H", "2a", 0.3677, 0.2028, 0.099], ["H", "2a", 0.4163, 0.5814, 0.086], ["H", "2a", 0.4795, 0.9396, 0.7324], ["H", "2a", 0.5039, 0.1778, 0.3754], ["H", "2a", 0.5183, 0.7698, 0.1828], ["O", "2a", 0.1357, 0.105, 0.9996], ["O", "2a", 0.1684, 0.9148, 0.014], ["O", "2a", 0.257, 0.7716, 0.873], ["Br", "2a", 0.1903, 0.0237, 0.4985], ["Cl", "2a", 0.229, 0.3026, 0.5654]], "relaxed_in": "r²SCAN+rVV10", "starting_structure": "a measured one from the Crystallography Open Database"}, "ground_state": {"method": "r²SCAN+rVV10", "program": "dft", "energy_above_hull_meV_per_atom": 161, "magnetic_order": "none"}, "notes_on_the_results": {"notes": ["Among the atoms of Cl, Vzz lies along 2 different directions.", "By Löwdin's projections, Cl's p orbital along the axis of Vzz holds 1.33 electrons, and the two across it 1.96 each on average. These counts move charge from anions to cations, so they compare only between sites with like neighbours, and to about 0.03 electron. In our tests such counts followed large changes of a gradient, but not always those of about 10%.", "Where the asymmetry is near 1, Vzz's sign and axis say little."]}, "run_times": {"this_property": ["r²SCAN+rVV10 single point with electric field gradients (72 atoms, 60 k-points): 57 s on 16 vCPUs (Intel Xeon).", "r²SCAN+rVV10 single point (72 atoms, 60 k-points): 30 s on 16 vCPUs (AMD EPYC).", "Together these used 23 vCPU-minutes."]}}